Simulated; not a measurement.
{"formula": "KAuF6", "space_group": "R-3m", "property": "spin–orbit splittings at the band edges", "method": {"name": "r²SCAN with spin–orbit coupling", "program": "dft", "known_error": "In our tests on 11 semiconductors with no atom heavier than tellurium, r²SCAN's split-off energies were typically 5% under the measured ones (in Carrier and Wei, arXiv:cond-mat/0403409), while its gaps are usually too narrow, and its spin splittings have had only one test against measurement (Sakano et al., arXiv:1205.3005)."}, "notes": ["The bands, and so the gap, were made self-consistent with spin–orbit coupling, with no atom moved.", "The crystal has an inversion, which with time reversal keeps every level twofold, so no band's spins are split.", "Coordinates of k are in the reciprocal axes of the conventional cell.", "The remaining notes are on the crystal's structure and ground state.", "A real form can lie above another if it is made at high pressure or temperature. DFT can also misrank two forms, as r²SCAN puts rutile above anatase, and hcp Co above bcc.", "In our tests on compounds of Rh, Ir, Pd, Pt or Au with oxygen or a halogen, the gap in r²SCAN was typically 30 to 50% narrower than HSE06's, which may itself be too wide."], "caution": "The crystal's structure or ground state is in some doubt; see the notes after the results.", "structure": {"cell": {"a": 7.596, "c": 7.254}, "sites": [["K", "3a", 0, 0, 0], ["Au", "3b", 0, 0, 0.5], ["F", "18h", 0.1157, 0.8843, 0.659]], "relaxed_in": "r²SCAN", "starting_structure": "a measured one from the Crystallography Open Database"}, "values": {"r²SCAN_gap_without_the_coupling_eV": 2.71, "r²SCAN_gap_with_the_coupling_eV": 2.69, "valence_top_at": "zone-boundary point k = (0.5, 0.5, 0)", "conduction_bottom_at": "zone-boundary point k = (0, 1, 0.5)", "valence_spin_splitting_meV": 0, "valence_spin_splitting_coefficient_α_eV_Å": 0, "conduction_spin_splitting_meV": 0, "conduction_spin_splitting_coefficient_α_eV_Å": 0}, "ground_state": {"method": "r²SCAN", "program": "dft", "energy_above_hull_meV_per_atom": 6, "magnetic_order": "none"}, "notes_on_the_results": {"notes": ["Without the coupling, neither edge is a threefold level that lies clear of the other bands, so no split-off energy is given.", "The remaining notes are on the crystal's structure and ground state.", "The crystal lies 6 meV per atom above another structure of this formula, one from our own calculations in space group R-3."]}, "run_times": {"this_property": ["r²SCAN+SOC single point with band energies (8 atoms, 100 k-points, with a search for the band edges over many further k-points): 11 s on 16 vCPUs (AMD EPYC)."]}}